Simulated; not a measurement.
{"step": "WCl6* + H* → WCl5* + HCl*", "covered_by": "H*, 9 in the cell, or 7.2 a nm²", "face": "tetragonal WSi₂(112)", "about": "Part of a network of reactions for the thermal atomic layer deposition of WSi2 on itself. The slab was cut from the crystal at rev-vdW-DF2's lattice (a = 3.226, c = 7.858 Å), and is 8.4 Å thick, with its lowest 57% of atoms held and Si outermost. In rev-vdW-DF2 it had the lowest surface energy of 19 endings of 9 low-index faces that aren't polar, each in its smallest cell, at chemical potentials midway between those of the film's equilibria with its two neighbouring solids. In rev-vdW-DF2's tests of this slab with Cl, CO and an adatom, a finer k-mesh than the energies' moved an energy of adsorption by up to 0.005 eV (0.3%), a wider cell (where the site was the same) by 0.04 eV (2.4%), and more held layers by 0.09 eV (5.5%), where the percentages are of those energies' mean size. Its outer atoms shift off their symmetric places, in patterns that lie within 0.02 eV a cell of one another. The film is taken to be this form of the crystal, though it may grow in another, or be amorphous.", "method": "Plane-wave PAW DFT in our DFT code. rev-vdW-DF2 made the structures and vibrations, from starts that learned potentials proposed, and r²SCAN+rVV10, optB88-vdW and RPBE are single points on those structures. optB88-vdW is close kin to rev-vdW-DF2, so their agreement shows little. RPBE has no dispersion, so it binds large fragments too weakly, to the slab and to each other. A star marks what is adsorbed. Energies are electronic, with no zero-point energy unless they say so. PET-MAD ran with D3 dispersion. The slab is W24Si60, with its lowest 48 atoms held, in a cell of 1.24 nm² by 27.5 Å, with a dipole correction. Its k-mesh is 2×2 shifted for structures and 3×3 for energies, which are extrapolated from a Gaussian smearing of 0.2 eV. Each energy had a search for lower electronic states. rev-vdW-DF2's also tested for a magnet, and the other methods have spin only where it found one. In a bond or a structure the slab's atoms are marked (s) and the layer's (l), and z is from the slab's highest atom under the layer alone. Atoms count as bonded within 1.22 times the sum of their covalent radii plus 0.1 Å, and hollows of different stacking aren't told apart. Wavenumbers are with the slab held still, so by the reduced mass the stretch of a bond to one of its atoms is too low, by up to about half where that atom is much the lighter. The layer is held still too, so the stretch of a heavy atom's bond to one of its light atoms can be several times too low. The layer's copies are spectators, and whatever the equation names is added to them. Every structure has that same count, which stay whole on the slab but are arranged anew, and its energy is taken against the layer alone, as its own search arranged it, which needn't be the lowest way. What is added can squeeze the spectators into the rest of a small cell, which can cost more than on a wide face at this coverage. Only a metal atom that is added, bare or in a complex, may bond to spectators, and not if one of its ligands is their like. Any other bond to one counts as another species, and so as another step. Whether such a layer would form, or last at a process's temperature, isn't tested here. Each reactant and product is at its lowest found, in a cell of its own with the whole layer. But WCl6* was sought by landing the free molecule, so a lower form may lie behind a barrier. A path may pass through such a form, and the values still count from the given one.", "the_layer_alone_in_rev-vdW-DF2": {"copies_by_their_bonds": {"H to 1 Si": 6, "H to 1 W": 3}}, "search": "The learned potential PET-MAD began 18 scans and 40 guesses with the bonds half made, tried tops in 112 further arrangements of the spectators, and refined the lowest. DFT tried 1 of its lowest paths, and a lower one may exist. Moves between sites, of the spectators too, are taken to be faster than the step.", "known_errors": ["Against 15 barriers of small molecules on Ru, Rh, Ir and NiAl, derived from measurements (three are those of functionals that match molecular beams, one of them RPBE), the mean absolute error was 0.41 eV (46% of the mean size) in rev-vdW-DF2, 0.50 (55%) in r²SCAN+rVV10, 0.35 (39%) in optB88-vdW and 0.16 (18%) in RPBE. On average rev-vdW-DF2 put the 7 from the gas 0.56 eV (77%) too low, the 5 splittings on the surface 0.29 eV (31%) too low and the 3 recombinations 0.28 eV (22%) too high. In rev-vdW-DF2, 29 differences between them of over 0.2 eV (0.87 on average) were 58% off, and 86% had the right sign. So rev-vdW-DF2 missed our pass mark (0.2 eV and 25%, with differences under 50% off and 85% right in sign). RPBE met it. Trends between faces are barely tested. No measured case had a halogen, a precursor or a large ligand, or was on Mo or a silicide.", "In all 26 whole reactions that were checked against tabulated enthalpies (of metal halides, carbonyls and RuO₄), all four methods put the way from the gaseous precursor to the film too far uphill, by a mean 1.6 to 1.9 eV a molecule (47% to 57% of the mean size). Their spread doesn't show this error, and how it's shared among the steps is unknown.", "That check is of clean faces. Among spectators only two values were checked, water's binding among O on Ru and CO's barrier to burning among O on Rh (with 0.44 of a layer, against the measured 0.5), and the mean absolute error was 0.18 eV (20% of the mean size) in rev-vdW-DF2, 0.33 (37%) in r²SCAN+rVV10, 0.18 (21%) in optB88-vdW and 0.27 (30%) in RPBE. These are too few for a pass.", "A lower arrangement may exist. A fragment that is no step's reactant has seldom had such a start.", "Of 161 random states and tops on covered faces, a search twice as long from another seed found one lower by over 0.1 eV for 29 (18%), by 1.12 eV at most, and only a higher one for 25. It found one for 1 of the 2 that had none.", "In 14 random cases with no spin in the narrower cells, VASP's r²SCAN+rVV10 gave the saddles' heights over their two ends within 0.008 eV of this program's on average (1.0% of their mean size), and 0.04 eV at worst."], "outcome": "The top is a saddle that was converged on DFT's forces, with a negative curvature along its mode. DFT relaxations from its two sides gave the structures before and after it. Those could stop at 0.05 eV/Å, so either may be a shelf and no true minimum.", "top_above_the_reactants_eV": {"covered": {"rev-vdW-DF2": 2.06, "r²SCAN+rVV10": 2.23, "optB88-vdW": 2.08, "RPBE": 1.91, "range": "0.32 eV, 15% of their mean size (0.17 eV without RPBE)"}}, "rates": {"about": "By transition-state theory, at kT/h over the highest in free energy of the top and the two sides, with no tunnelling, diffusion or count of equivalent paths. Where two fragments meet, a constant is per site, and is to be multiplied by both coverages. The adsorbate's atoms vibrate harmonically on a rigid slab, with imaginary modes and those under 50 cm⁻¹ raised to that, which understates the entropy of what is loosely bound. They leave out the layer's own vibrations and the entropy of its arrangements. The products apart have no energy here, so no rise to them is counted.", "°C": [200, 300, 400], "forward": {"rev-vdW-DF2_zero_point_change_to_the_top_eV": -0.07, "rev-vdW-DF2_prefactor_over_the_top_at_300_°C_per_s": "1.6e+13", "log10_rate_constant_per_s": {"rev-vdW-DF2": [-8.0, -4.3, -1.6], "r²SCAN+rVV10": [-9.9, -5.8, -2.9], "optB88-vdW": [-8.2, -4.4, -1.8], "RPBE": [-6.4, -2.9, -0.5], "range": [3.5, 2.9, 2.4], "range_without_RPBE": [1.9, 1.5, 1.3]}}}, "in_rev-vdW-DF2": {"apart": {"WCl6*": "Cl to 1 Si (×2)", "H*": "H to 1 Si", "WCl5*": "W to 3 Si; Cl to 1 Si (×3)"}, "along_the_path": {"before": {"eV_against_the_top_on_the_structures_mesh": -1.61, "parting_W1–Cl4_Å": 2.73, "forming_Cl4–H8_Å": 3.14, "bonded": "Cl to 1 Si (×2); H to 1 Si"}, "top": {"eV_against_the_top_on_the_structures_mesh": 0.0, "parting_W1–Cl4_Å": 3.63, "forming_Cl4–H8_Å": 1.39, "bonded": "Cl to 1 Si (×2)"}, "after": {"eV_against_the_top_on_the_structures_mesh": -0.22, "parting_W1–Cl4_Å": 4.07, "forming_Cl4–H8_Å": 1.32, "bonded": "Cl to 1 Si"}}, "at_the_top": {"bonds_to_the_slab_Å": {"Cl2–Si(s)": [2.21], "Cl4–Si(s)": [2.58]}, "own_bonds_Å": {"W1–Cl2": 2.55, "W1–Cl3": 2.28, "W1–Cl5": 2.28, "W1–Cl6": 2.29, "W1–Cl7": 2.25, "Cl4–H8": 1.39}, "bader_charge_e": -0.76, "bader_charges_e": {"W1": 1.89, "Cl2": -0.67, "Cl3": -0.49, "Cl4": -0.34, "Cl5": -0.49, "Cl6": -0.47, "Cl7": -0.43, "H8": 0.25}, "work_function_eV": {"the_layer_alone": 4.82, "with_it": 5.23}, "moment_of_the_cell_μB": 1.86, "wavenumbers_cm-1": "81i 12 27 37 44 55 71 77 86 95 114 123 132 137 145 218 273 347 361 370 395 439 533 1572", "to_the_nearest_spectators_Å": ["Cl2–H(l) 2.48", "W1–H(l) 3.29", "Cl3–H(l) 3.41"], "structure_Å": "W1 0.00 0.00 3.71; Cl2 1.21 1.55 2.08; Cl3 1.27 -1.64 2.78; Cl4 -2.08 -2.56 2.20; Cl5 -1.93 0.85 2.84; Cl6 -1.01 -1.32 5.28; Cl7 1.03 1.30 5.23; H8 -1.45 -3.46 1.35; Si(s) 1.32 1.17 -0.10; Si(s) -2.34 -1.74 -0.23; H(l) 2.63 2.77 0.45; H(l) -0.57 -0.46 0.50; H(l) 4.41 -2.07 1.50"}}, "notes": ["The clean face's top is no saddle."], "doubts": ["Some of these results are doubtful; see the notes after them."], "notes_on_the_results": {"doubts": ["In WCl6* one W–Cl bond is 2.77 Å, against another's 2.27, so that ligand has nearly left.", "In rev-vdW-DF2 1 of 5 starts of WCl6* on the clean face didn't stay as they were. The lowest of those became WCl5* + Cl*, 0.02 eV above the given state, which may be short-lived."]}, "run_times": ["a search for a fragment's layers with the learned potential PET-MAD (113 atoms): 2,451 s on 16 vCPUs (AMD EPYC).", "anneals by molecular dynamics, and relaxations with a learned potential, and not DFT (93 atoms): 118 s on one shared H100.", "relaxations with a learned potential, and not DFT (93 atoms): 2 s on one shared H100.", "rev-vdW-DF2 relaxation of a slab in our DFT code, 5 runs (93 atoms): 58 to 107 s each on 16 vCPUs (AMD EPYC).", "rev-vdW-DF2 single point on a slab in our DFT code, with a search for lower electronic states, 3 runs (93 atoms): 25 to 241 s each on 16 vCPUs (AMD EPYC).", "a search for a fragment's poses with the learned potential PET-MAD (91 atoms): 1,088 s on 16 vCPUs (AMD EPYC).", "a search for a step's saddles with the learned potential PET-MAD, 2 runs (92 to 101 atoms): 3,311 to 3,660 s each on 16 vCPUs (AMD EPYC, Intel Xeon).", "a search for a fragment's poses among spectators with the learned potential PET-MAD (100 atoms): 381 s on 16 vCPUs (AMD EPYC).", "rev-vdW-DF2 search for a saddle and its ends in our DFT code, with the learned potential PET-MAD choosing the steps (101 atoms): 725 s on 16 vCPUs (AMD EPYC).", "r²SCAN+rVV10 single point on a slab in our DFT code, with a search for lower electronic states (93 atoms): 112 s on 16 vCPUs (AMD EPYC).", "optB88-vdW single point on a slab in our DFT code, with a search for lower electronic states (93 atoms): 31 s on 16 vCPUs (AMD EPYC).", "RPBE single point on a slab in our DFT code, with a search for lower electronic states (93 atoms): 34 s on 16 vCPUs (AMD EPYC).", "rev-vdW-DF2 single point on a slab in our DFT code, with a search for lower electronic states (101 atoms): 147 s on 32 vCPUs (AMD EPYC).", "r²SCAN+rVV10 single point on a slab in our DFT code, with a search for lower electronic states (101 atoms): 359 s on 32 vCPUs (AMD EPYC).", "optB88-vdW single point on a slab in our DFT code, with a search for lower electronic states (101 atoms): 229 s on 32 vCPUs (Intel Xeon).", "RPBE single point on a slab in our DFT code, with a search for lower electronic states (101 atoms): 105 s on 32 vCPUs (AMD EPYC).", "rev-vdW-DF2 force constants of an adsorbate by finite differences in our DFT code, 2 runs (101 atoms): 486 to 550 s each on 16 vCPUs (AMD EPYC)."]}